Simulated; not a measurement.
{"formula": "Ba8P3N", "space_group": "C222", "property": "Bader charges", "method": {"name": "r²SCAN+rVV10, with Bader's analysis of the density", "program": "our DFT code", "known_error": "In our tests on over 100 crystals, our DFT code's and VASP's mean charges of an element differed by 0.01 e in the median, and by about 0.3 e at most, in perchlorates, where our DFT code's match a calculation with all the electrons."}, "notes": ["Sites are numbered by element in the order of the structure's list, and are given only where an element's atoms differ by 0.05 e or more.", "A Bader charge is not an oxidation state: in a salt it's usually smaller, and in an alloy it also counts how the atoms share the space.", "Our own script averages the atoms' charges, and gives any maximum of the density on a bond between two like atoms of a non-metal or metalloid to those atoms.", "The remaining notes are on the crystal's structure and ground state.", "r²SCAN+rVV10 can give a metal moments that are too large, or that the real one lacks, and can choose the wrong order."], "caution": "Some of these results are doubtful; see the notes after them.", "values": {"mean_charges_e": null}, "structure": {"cell": {"a": 9.107, "b": 12.782, "c": 8.94}, "sites": [["Ba", "4g", 0, 0.2501, 0], ["Ba", "4h", 0, 0.2164, 0.5], ["Ba", "8l", 0.2208, 0.0069, 0.7269], ["P", "2a", 0, 0, 0], ["P", "4k", 0.25, 0.25, 0.7439], ["N", "2d", 0, 0, 0.5]], "relaxed_in": "r²SCAN+rVV10", "starting_structure": "a calculated one from the Alexandria database"}, "ground_state": {"method": "r²SCAN+rVV10", "program": "our DFT code", "energy_above_hull_meV_per_atom": 65, "magnetic_order": "ferromagnetic"}, "notes_on_the_results": {"notes": ["A run for this analysis departs from the ground state's: a moment differs by 0.22 μB. So one of the two isn't converged, or they are in different states. For that reason its figures, which follow, don't count as the crystal's values.", "Bader charges, in e, as each element's mean: Ba +1.06, P −1.92 and N −1.86.", "The density has maxima away from the nuclei, whose 0.84 electrons per formula unit belong to no atom.", "Where an element's atoms differ, their charges by site are: P1 −1.88 and P2 −1.95.", "The atoms' regions have mean volumes, in Å³, of: Ba 41.4, P 45.3 and N 22.6. They leave out 6% of the cell, where the density is under 0.001 electrons per bohr³ or belongs to no atom.", "The remaining notes are on the crystal's structure and ground state.", "A distortion to a lower symmetry strains the crystal by up to 0.7% and shifts atoms by up to 0.02 Å, which is averaged out in the structure that is given.", "The ground state's bands, in r²SCAN+rVV10, touch or overlap only slightly, and that functional can close a real gap."]}, "run_times": {"this_property": ["Our DFT code, r²SCAN+rVV10 single point with Bader charges (12 atoms, 192 k-points, spin-polarised): 6.1 min on 16 vCPUs (AMD EPYC)."]}}